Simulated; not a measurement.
{"formula": "LaNi2Si", "space_group": "R-3m", "property": "vacancy", "of": {"defect": "La vacancy", "charge": 0}, "method": {"name": "r²SCAN supercell, relaxed in a fixed cell", "program": "dft", "known_error": "In 25 pure metals the vacancy's energy was 0.3 eV from the measured one on average and up to 1.1 eV off; no alloy or metallic compound was checked, and of magnetic compounds only two oxides, whose O vacancies were 0.3 and 0.9 eV too high."}, "notes": ["It is in a supercell of 48 atoms that repeats every 9.7 Å.", "In the compound the chemical potential of La is at most its element's, and wherever it is lower, the vacancy costs less by as much."], "structure": {"cell": {"a": 3.985, "c": 15.147}, "sites": [["La", "3a", 0, 0, 0], ["Ni", "6c", 0, 0, 0.1977], ["Si", "3b", 0, 0, 0.5]], "relaxed_in": "r²SCAN", "starting_structure": "a measured one from the Crystallography Open Database"}, "values": {"formation_energy_with_its_atom_put_in_its_element_eV": 3.39, "the_same_with_no_atom_moved_eV": 3.7, "element_as": "double hcp La (space group P6_3/mmc)", "change_of_net_moment_muB": 0.0}, "ground_state": {"method": "r²SCAN", "program": "dft", "energy_above_hull_meV_per_atom": 0, "magnetic_order": "none"}, "notes_on_the_results": {"notes": ["Relaxing moves the nearest atoms: 8 Ni by between 0.19 Å inwards and 0.07 Å outwards; 6 Si by 0.03 Å outwards on average.", "A learned potential (PET-OMat) gave DFT its first guess, and found no other low minimum by pushing the atoms around this vacancy."]}, "run_times": {"this_property": ["The learned potential PET-OMat, relaxations of a supercell with a vacancy (47 atoms, 1 defect position): 31 s on 16 vCPUs (AMD EPYC).", "r²SCAN relaxation in a fixed cell, 2 runs (3×3×3 k-mesh): 39 s (48 atoms, 4 steps) and 45 s (47 atoms, 5 steps) on 16 vCPUs (AMD EPYC).", "r²SCAN single point, 5 runs: from 22 s (4 atoms, 2,160 k-points) to 2.3 min (47 atoms, 180 k-points) on 16 vCPUs (AMD EPYC), summing to 5.0 min.", "r²SCAN single point (4 atoms, 324 k-points): 11 s on 4 vCPUs (AMD EPYC).", "Together these used 1.9 vCPU-hours.", "Its runs, timed or not, include those on the perfect crystal, but not any shared ones behind its element's energy."]}}